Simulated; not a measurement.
{"material": "amorphous P₀.₇Si₀.₃O₂.₃₅ on Ge", "family": "amorphous insulators on silicon, germanium and other cubic channels", "design": {"channel": "Ge", "host": "P", "guest": "Si", "share": 0.3, "nitrogen": 0}, "what": "one cell of amorphous P₀.₇Si₀.₃O₂.₃₅", "formula": "O80P24Si10", "method": "Quenched from the melt with the learned potential PET-MAD, which also gave the vibrations, and relaxed with its cell in r²SCAN (our DFT code). The gap with vibrations is from one snapshot, so its difference from the gap at rest is noisy. A gap is at Γ. It passes over one filled level for every 20 anions, and up to as many empty ones that are spread over fewer than ten atoms. The optical permittivity is from r²SCAN in VASP.", "check_against_measurements": {"summary": "This method failed its check, against internal photoemission from one group on 12 channels and photoemission from seven groups on silicon. Between channels, a change in the insulator's conduction edge over the channel's valence edge was 0.68 eV off (root mean square), where 0.5 was allowed and predicting no change gives 0.70. A change of insulator was 0.69 eV off for electrons, against 0.64, and 0.87 for holes, against 0.92. Without silica, both were about twice as far off as predicting no change. Against internal photoemission, the conduction edges of insulators other than silica lay 0.5 eV too low on silicon, on average, and 0.5 eV too high on germanium. Barriers for holes were 0.7 eV too high on average, and Al₂O₃'s and HfO₂'s on silicon 0.9 to 2.3 eV too high. Nine of the alloy channels weren't compared, SiGe among them. The channel's gap, which the barrier for electrons subtracts, is unchecked, as are the density, the permittivity and the bonds.", "properties": {}}, "caveats": ["By our own rule, a cell is partly crystallised if its cations' strongest Bragg peak is over half a perfect crystal's. Glassy ones have 0.15 to 0.4 of it, and some lie between.", "The hybrid's gaps of these glasses can miss those of real films by about 2 eV either way. Silica's is 9.9 eV against a measured 8.9 (Afanas'ev and Stesmans, 2000)."], "quench_ps": 13.8, "partly_crystallised": false, "density_g_cm3": 1.861, "optical_permittivity_zz": 1.933, "gap_ev": {"r2scan": 4.935, "hse06": 6.072, "dielectric_dependent_pbe0": 9.717, "dielectric_dependent_pbe0_with_vibrations": 9.378}, "cations": {"P": {"anions_around": 3.958, "median_bond_angstrom": 1.575}, "Si": {"anions_around": 4.1, "median_bond_angstrom": 1.624}}, "largest_force_left_ev_angstrom": 0.045, "structure_from_learned_potential": {"lattice_angstrom": [[12.686, 0.0, 0.0], [0.0, 12.686, 0.0], [0.0, 0.0, 12.686]], "sites_fractional": [["O", 0.1553, 0.4894, 0.6319], ["P", 0.5973, 0.2648, 0.704], ["P", 0.3949, 0.1994, 0.7886], ["P", 0.4299, 0.6944, 0.1855], ["Si", 0.0779, 0.1315, 0.9909], ["O", 0.2057, 0.3398, 0.2129], ["O", 0.6215, 0.1496, 0.0667], ["O", 0.9331, 0.1717, 0.7755], ["Si", 0.8611, 0.4002, 0.9455], ["O", 0.1785, 0.1573, 0.2972], ["O", 0.4143, 0.7999, 0.2232], ["O", 0.5637, 0.2964, 0.5997], ["P", 0.1796, 0.1958, 0.415], ["O", 0.2541, 0.6492, 0.5901], ["O", 0.5283, 0.6589, 0.9034], ["O", 0.0407, 0.4565, 0.2973], ["O", 0.7692, 0.0191, 0.1187], ["O", 0.3779, 0.7916, 0.5146], ["O", 0.7753, 0.7979, 0.8424], ["P", 0.1435, 0.614, 0.6431], ["O", 0.0637, 0.6429, 0.5526], ["Si", 0.7268, 0.0582, 0.755], ["P", 0.0111, 0.5735, 0.2647], ["P", 0.7098, 0.1121, 0.1459], ["O", 0.0718, 0.1479, 0.4574], ["O", 0.9805, 0.9783, 0.7965], ["O", 0.0919, 0.0015, 0.0463], ["O", 0.7858, 0.0086, 0.3407], ["O", 0.5321, 0.4373, 0.2234], ["P", 0.0983, 0.3703, 0.9266], ["O", 0.0159, 0.0831, 0.625], ["Si", 0.9539, 0.6159, 0.4938], ["P", 0.8844, 0.4196, 0.608], ["O", 0.7418, 0.7928, 0.6415], ["O", 0.9046, 0.5581, 0.204], ["O", 0.4552, 0.6257, 0.7151], ["O", 0.565, 0.5401, 0.0504], ["O", 0.8236, 0.4281, 0.0644], ["O", 0.7021, 0.5429, 0.1884], ["O", 0.3152, 0.1724, 0.1433], ["O", 0.6476, 0.0967, 0.4619], ["P", 0.182, 0.972, 0.9683], ["O", 0.7934, 0.4855, 0.6608], ["P", 0.098, 0.3931, 0.6929], ["Si", 0.3646, 0.0815, 0.0724], ["O", 0.7747, 0.2195, 0.1605], ["O", 0.5064, 0.2597, 0.7919], ["O", 0.7993, 0.8756, 0.4801], ["O", 0.1312, 0.4113, 0.8088], ["Si", 0.8116, 0.4746, 0.1789], ["P", 0.0452, 0.0401, 0.5129], ["O", 0.144, 0.3171, 0.4084], ["O", 0.9846, 0.4257, 0.9338], ["O", 0.831, 0.2807, 0.9206], ["O", 0.7709, 0.0906, 0.8697], ["O", 0.8288, 0.0431, 0.676], ["P", 0.54, 0.0651, 0.0152], ["O", 0.6398, 0.5671, 0.7689], ["O", 0.3783, 0.5971, 0.4388], ["O", 0.4764, 0.0249, 0.1154], ["O", 0.4007, 0.0959, 0.7414], ["O", 0.929, 0.0242, 0.4643], ["O", 0.6671, 0.9432, 0.7456], ["O", 0.9327, 0.8703, 0.3283], ["O", 0.3121, 0.2673, 0.8297], ["O", 0.9523, 0.2434, 0.2577], ["O", 0.1732, 0.0838, 0.9088], ["O", 0.1162, 0.2942, 0.6401], ["P", 0.2954, 0.5949, 0.3455], ["P", 0.8394, 0.2603, 0.261], ["P", 0.8717, 0.9376, 0.3968], ["O", 0.2902, 0.9883, 0.0363], ["O", 0.5941, 0.7626, 0.7561], ["O", 0.1706, 0.4108, 0.0053], ["O", 0.9491, 0.1214, 0.9823], ["O", 0.3439, 0.6099, 0.2355], ["O", 0.8573, 0.6922, 0.5264], ["P", 0.7034, 0.8262, 0.7587], ["Si", 0.201, 0.2142, 0.1834], ["P", 0.8453, 0.8065, 0.5748], ["O", 0.6532, 0.155, 0.7134], ["O", 0.9409, 0.8473, 0.6218], ["O", 0.67, 0.3493, 0.7622], ["O", 0.7807, 0.2077, 0.358], ["O", 0.19, 0.8729, 0.9117], ["O", 0.9764, 0.4338, 0.6931], ["O", 0.4425, 0.1354, 0.9763], ["O", 0.0771, 0.2528, 0.9153], ["O", 0.6472, 0.1081, 0.257], ["O", 0.5871, 0.9924, 0.9411], ["O", 0.0964, 0.6284, 0.2121], ["P", 0.9449, 0.0587, 0.7235], ["P", 0.7082, 0.1039, 0.3665], ["P", 0.4673, 0.5861, 0.9833], ["Si", 0.874, 0.1643, 0.8922], ["O", 0.3942, 0.5099, 0.9424], ["O", 0.8591, 0.3132, 0.5757], ["O", 0.973, 0.627, 0.3691], ["O", 0.2355, 0.4933, 0.3476], ["O", 0.113, 0.1926, 0.0992], ["O", 0.8046, 0.3796, 0.2659], ["O", 0.5381, 0.6399, 0.2166], ["P", 0.5478, 0.649, 0.7772], ["P", 0.3168, 0.6981, 0.498], ["O", 0.1246, 0.657, 0.7462], ["O", 0.9198, 0.4947, 0.5153], ["P", 0.5815, 0.5277, 0.1744], ["O", 0.7923, 0.4748, 0.8686], ["Si", 0.1532, 0.3968, 0.3107], ["Si", 0.7205, 0.4669, 0.7655], ["O", 0.2739, 0.1765, 0.4757], ["O", 0.1186, 0.9539, 0.5015], ["O", 0.419, 0.6719, 0.0644], ["O", 0.235, 0.6923, 0.3933]]}, "structure_after_r2scan": {"lattice_angstrom": [[12.908, 0.912, 0.65], [0.912, 11.879, 0.231], [0.65, 0.231, 13.517]], "sites_fractional": [["O", 0.1447, 0.4805, 0.6058], ["P", 0.6143, 0.3004, 0.7396], ["P", 0.4345, 0.195, 0.8209], ["P", 0.3864, 0.6901, 0.1745], ["Si", 0.1064, 0.126, 0.982], ["O", 0.1946, 0.3368, 0.1962], ["O", 0.6326, 0.1324, 0.0962], ["O", 0.9711, 0.1559, 0.7777], ["Si", 0.8737, 0.4184, 0.941], ["O", 0.1673, 0.1363, 0.2638], ["O", 0.3495, 0.8052, 0.2024], ["O", 0.5959, 0.3445, 0.6409], ["P", 0.1764, 0.1586, 0.3761], ["O", 0.2007, 0.6679, 0.5648], ["O", 0.484, 0.6995, 0.9105], ["O", 0.0183, 0.4496, 0.2889], ["O", 0.7943, 0.9998, 0.152], ["O", 0.3309, 0.7915, 0.4751], ["O", 0.7781, 0.7642, 0.8382], ["P", 0.0995, 0.6127, 0.6096], ["O", 0.0317, 0.628, 0.5173], ["Si", 0.7612, 0.073, 0.7822], ["P", 0.9741, 0.5794, 0.2704], ["P", 0.7213, 0.1023, 0.1685], ["O", 0.0745, 0.115, 0.4308], ["O", 0.0312, 0.9426, 0.7598], ["O", 0.148, 0.9977, 0.0524], ["O", 0.7979, 0.0241, 0.3621], ["O", 0.5649, 0.4268, 0.1806], ["P", 0.1057, 0.3763, 0.897], ["O", 0.027, 0.0813, 0.6079], ["Si", 0.9172, 0.605, 0.4905], ["P", 0.879, 0.4121, 0.6315], ["O", 0.7168, 0.8145, 0.6646], ["O", 0.8853, 0.577, 0.2003], ["O", 0.4631, 0.703, 0.7215], ["O", 0.5694, 0.572, 0.0335], ["O", 0.8469, 0.4438, 0.0585], ["O", 0.6912, 0.5753, 0.1611], ["O", 0.3185, 0.1594, 0.1213], ["O", 0.6331, 0.1262, 0.4659], ["P", 0.2325, 0.9535, 0.9671], ["O", 0.7921, 0.4983, 0.6886], ["P", 0.1023, 0.3801, 0.6756], ["Si", 0.3952, 0.0665, 0.0587], ["O", 0.7696, 0.2189, 0.1663], ["O", 0.5099, 0.289, 0.8123], ["O", 0.7807, 0.9029, 0.51], ["O", 0.1383, 0.4011, 0.7785], ["Si", 0.8071, 0.4971, 0.1629], ["P", 0.0453, 0.0183, 0.5066], ["O", 0.1386, 0.2926, 0.3845], ["O", 0.9899, 0.4453, 0.906], ["O", 0.8623, 0.2901, 0.919], ["O", 0.8087, 0.0965, 0.8837], ["O", 0.8583, 0.0462, 0.6967], ["P", 0.5803, 0.0382, 0.0427], ["O", 0.629, 0.6055, 0.7939], ["O", 0.3295, 0.5812, 0.4221], ["O", 0.4929, 0.9999, 0.1224], ["O", 0.4742, 0.0951, 0.7634], ["O", 0.9257, 0.022, 0.4823], ["O", 0.6942, 0.9676, 0.7872], ["O", 0.9311, 0.8446, 0.3764], ["O", 0.3376, 0.2326, 0.881], ["O", 0.9383, 0.2271, 0.2519], ["O", 0.1989, 0.0606, 0.8969], ["O", 0.1336, 0.272, 0.629], ["P", 0.2566, 0.5895, 0.3351], ["P", 0.8268, 0.2653, 0.2532], ["P", 0.8681, 0.9388, 0.4278], ["O", 0.3439, 0.9789, 0.0018], ["O", 0.5844, 0.8169, 0.8031], ["O", 0.1747, 0.4207, 0.9585], ["O", 0.9849, 0.1044, 0.9735], ["O", 0.3164, 0.5981, 0.2317], ["O", 0.8207, 0.6932, 0.5396], ["P", 0.7034, 0.837, 0.7833], ["Si", 0.198, 0.2063, 0.1596], ["P", 0.819, 0.8094, 0.5918], ["O", 0.681, 0.1818, 0.7496], ["O", 0.9166, 0.826, 0.6284], ["O", 0.6663, 0.3791, 0.8054], ["O", 0.7574, 0.234, 0.3516], ["O", 0.2483, 0.838, 0.9326], ["O", 0.9778, 0.4236, 0.6905], ["O", 0.4936, 0.1171, 0.9844], ["O", 0.091, 0.2511, 0.9023], ["O", 0.6518, 0.1105, 0.2745], ["O", 0.6547, 0.953, 0.9909], ["O", 0.0559, 0.647, 0.2368], ["P", 0.9782, 0.0448, 0.716], ["P", 0.7014, 0.1237, 0.3755], ["P", 0.4625, 0.595, 0.9788], ["Si", 0.9109, 0.1608, 0.8923], ["O", 0.4345, 0.4968, 0.9353], ["O", 0.8555, 0.2981, 0.6228], ["O", 0.9092, 0.6094, 0.3725], ["O", 0.2019, 0.4866, 0.3366], ["O", 0.1201, 0.2048, 0.0773], ["O", 0.7924, 0.3962, 0.2457], ["O", 0.5015, 0.6408, 0.2005], ["P", 0.5341, 0.7039, 0.7966], ["P", 0.266, 0.705, 0.4701], ["O", 0.0539, 0.6517, 0.7054], ["O", 0.9012, 0.4774, 0.5299], ["P", 0.5825, 0.54, 0.1471], ["O", 0.7867, 0.5004, 0.8842], ["Si", 0.1374, 0.3879, 0.297], ["Si", 0.7179, 0.4957, 0.7935], ["O", 0.2749, 0.1173, 0.4154], ["O", 0.11, 0.9086, 0.4995], ["O", 0.3815, 0.654, 0.0653], ["O", 0.1915, 0.7033, 0.3752]]}, "run_times": ["r²SCAN and HSE06 on the channel's crystal in our DFT code (8 atoms): 44 s on 16 vCPUs (Intel Xeon).", "melt, quench and vibrations of the glass with PET-MAD, 6 runs (114 atoms): 2,326 to 2,442 s each on 4 vCPUs (AMD EPYC).", "r²SCAN relaxation of the glass in our DFT code, 5 runs (114 atoms): 423 to 877 s each on 16 vCPUs (AMD EPYC, Intel Xeon).", "levels of the glass in our DFT code, once with HSE06 and twice with dielectric-dependent PBE0, 5 runs (114 atoms): 280 to 1,039 s each on 16 vCPUs (AMD EPYC, Intel Xeon).", "r²SCAN relaxation of the glass in our DFT code, with no result: 3,830 s on 16 vCPUs (AMD EPYC).", "melt and quench of the insulator on the channel with PET-MAD, 10 runs (238 atoms): 823 to 1,501 s each on 16 vCPUs (AMD EPYC, Intel Xeon).", "r²SCAN relaxation of the stack in our DFT code, 10 runs (238 atoms): 347 to 619 s each on 16 vCPUs (AMD EPYC, Intel Xeon)."]}